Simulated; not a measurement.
{"formula": "Co2FeV3(PO4)6", "space_group": "P1", "property": "magnetic ground state among collinear orders", "method": {"name": "r²SCAN+U (U = 2.3 eV on Co, 2.5 eV on Fe and 1 eV on V)", "program": "dft", "known_error": "On oxides and halides with a U in our tests, it told rightly whether a magnet has a net moment or is an antiferromagnet in 158 of 184, missed measured ordered moments by 0.3 μB on average, and gave an order to 10 of 11 that really have none. Its competing phases and elements may have used any of our builds. Put on one zero, their energies agreed within 0.13 meV per atom in nine of ten, but about one magnetic run in fifty ended in another state."}, "notes": ["The moments are spins alone, and a site's is that within a sphere whose radius is about 0.4 of its atom's shortest bond.", "A label such as Co2 counts that element's sites, in the structure's order.", "In our tests on oxides, the gap in r²SCAN with a U missed measured ones by 0.5 eV on average, and was about as often too wide as too narrow.", "With a U, an order of the d orbitals can distort a crystal far more than it really does."], "caution": "Some of these results are doubtful; see the notes after them.", "values": {"magnetic_order": "ferrimagnetic", "kind_of_order_is_decided_in_this_method": false, "net_moment_μB_per_formula_unit": 5.0, "magnetisation_T": 0.14, "site_moments_μB": {"Co2": 2.67, "Co1": 2.69, "Fe": -4.01, "V1": 0.83, "V3": 0.86, "V2": 1.46, "O13": -0.08, "O4": -0.08, "O8": -0.08, "O15": -0.03, "O11": -0.04, "O6": -0.03}, "list_of_orders": [{"order": "the ground state's order (spins opposed in none of the Co2–V2 pairs at 2.89 Å, all of the Co2–Fe pairs at 2.91 Å, all of the Fe–V1 pairs at 4.36 Å and none of the Co2–V1 pairs at 4.94 Å)", "energy_meV_per_magnetic_atom": -1.8}, {"order": "spins opposed in none of the Co2–V2 pairs at 2.89 Å, none of the Co2–Fe pairs at 2.91 Å, all of the Fe–V1 pairs at 4.36 Å and half of the Co2–V1 pairs at 4.94 Å", "energy_meV_per_magnetic_atom": -1.3}, {"order": "spins opposed in none of the Co2–V2 pairs at 2.89 Å, none of the Co2–Fe pairs at 2.91 Å, all of the Fe–V1 pairs at 4.36 Å and all of the Co2–V1 pairs at 4.94 Å", "energy_meV_per_magnetic_atom": -1.1}, {"order": "spins opposed in all of the Co2–V2 pairs at 2.89 Å, none of the Co2–Fe pairs at 2.91 Å, all of the Fe–V1 pairs at 4.36 Å and all of the Co2–V1 pairs at 4.94 Å", "energy_meV_per_magnetic_atom": -0.8}, {"order": "parallel spins", "energy_meV_per_magnetic_atom": 0}, {"order": "Co and Fe opposed to V (spins opposed in all of the Co2–V2 pairs at 2.89 Å, none of the Co2–Fe pairs at 2.91 Å, all of the Fe–V1 pairs at 4.36 Å and all of the Co2–V1 pairs at 4.94 Å)", "energy_meV_per_magnetic_atom": 2.8}, {"order": "Co opposed to Fe and V (spins opposed in all of the Co2–V2 pairs at 2.89 Å, all of the Co2–Fe pairs at 2.91 Å, none of the Fe–V1 pairs at 4.36 Å and all of the Co2–V1 pairs at 4.94 Å)", "energy_meV_per_magnetic_atom": 3.4}]}, "structure": {"cell": {"a": 8.396, "b": 8.411, "c": 8.417, "alpha": 60.92, "beta": 60.94, "gamma": 60.93}, "sites": [["Co", "1a", 0, 0, 0], ["Co", "1a", 0.4997, 0.4998, 0.4987], ["Fe", "1a", 0.3571, 0.3569, 0.3563], ["V", "1a", 0.1433, 0.1432, 0.1442], ["V", "1a", 0.6393, 0.6426, 0.6404], ["V", "1a", 0.8562, 0.8559, 0.8563], ["P", "1a", 0.0424, 0.7502, 0.4576], ["P", "1a", 0.2492, 0.5439, 0.9569], ["P", "1a", 0.4563, 0.0434, 0.7502], ["P", "1a", 0.5436, 0.9565, 0.2485], ["P", "1a", 0.7508, 0.4569, 0.044], ["P", "1a", 0.9569, 0.2497, 0.5437], ["O", "1a", 0.0046, 0.1795, 0.3826], ["O", "1a", 0.0612, 0.9142, 0.2594], ["O", "1a", 0.0855, 0.7416, 0.937], ["O", "1a", 0.1133, 0.3138, 0.5089], ["O", "1a", 0.1803, 0.3825, 0.0033], ["O", "1a", 0.239, 0.591, 0.4488], ["O", "1a", 0.2575, 0.0619, 0.914], ["O", "1a", 0.3128, 0.5102, 0.113], ["O", "1a", 0.3823, 0.0037, 0.1776], ["O", "1a", 0.4088, 0.5546, 0.7593], ["O", "1a", 0.4481, 0.2387, 0.5906], ["O", "1a", 0.4919, 0.885, 0.688], ["O", "1a", 0.5072, 0.1139, 0.3116], ["O", "1a", 0.5529, 0.7601, 0.4066], ["O", "1a", 0.5918, 0.447, 0.2407], ["O", "1a", 0.6161, 0.9959, 0.8225], ["O", "1a", 0.6915, 0.4907, 0.8854], ["O", "1a", 0.7418, 0.9389, 0.0847], ["O", "1a", 0.7596, 0.4093, 0.5529], ["O", "1a", 0.8218, 0.6176, 0.9972], ["O", "1a", 0.8836, 0.6892, 0.4917], ["O", "1a", 0.915, 0.2582, 0.0654], ["O", "1a", 0.9384, 0.0856, 0.7411], ["O", "1a", 0.9946, 0.8224, 0.6173]], "relaxed_in": "r²SCAN+U (U = 2.3 eV on Co, 2.5 eV on Fe and 1 eV on V)", "starting_structure": "a calculated one from the Alexandria database"}, "ground_state": {"method": "r²SCAN+U", "program": "dft", "energy_above_hull_meV_per_atom": 12}, "notes_on_the_results": {"notes": ["By their coarse meshes of k-points, the list's energies can be several meV off.", "The crystal's structure is within 0.1 Å of space group R3.", "The crystal's relaxation began in space group R3 with 36 atoms in the primitive cell, and didn't keep that symmetry.", "The magnetic order is undecided, since the lowest states are too close to rank with confidence. One of them has opposed spins and no net moment, and the values are for another. Spins are parallel out to 2.89 Å, and opposed in all of the Co2–Fe pairs at 2.92 Å and in none of the Co1–V1 pairs at 2.94 Å.", "This is the lowest state found from 71 collinear starts. The list's distances and energies, per Co or Fe or V atom, are from rougher runs with fewer k-points, on the structure relaxed from parallel spins. With the two compared states relaxed and with the full k-points, this state lies 1.8 meV per Co or Fe or V atom below parallel spins. The gap depends on the order: in r²SCAN+U and on the same k-points, another state, with opposed spins and no net moment, has a gap that is 0.07 eV wider. In the rougher runs, an opposed order at +2.2 meV per Co or Fe or V atom has a gap in r²SCAN+U that is 0.12 eV wider than parallel spins'. The list leaves out further states, from −0.5 up.", "The electrons with a U may settle in several states, and this is the lowest that a search found in this cell. The orbitals with a U have less symmetry than the starting structure, and the atoms were free to follow. A run that starts from free atoms' orbitals, with high parallel spins, ends instead in a metal. That lies 58 meV per atom above the lowest state that a search of the orbitals finds, with both on a starting guess that a learned potential had relaxed and DFT hadn't."]}}